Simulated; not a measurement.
{"formula": "CaCoIrAs2", "space_group": "I-4m2", "property": "electric field gradients and quadrupole couplings", "method": {"name": "r²SCAN", "program": "dft", "known_error": "These runs use the DFT code's usual PAW data, as the ground state did."}, "notes": ["The gradients are for atoms at rest. Vzz is the tensor's principal value of largest size. A coupling is the size of eQVzz/h, for the isotope's tabulated quadrupole moment Q (Stone, IAEA, INDC(NDS)-0833, 2021).", "Spin–orbit coupling is left out, which can move the gradients at and beside Ir. In our tests it moved some heavy elements' by next to nothing, and Bi's in Bi₂Se₃ by over half.", "The gradients are those of the magnetic state, whose order, uneven filling of the orbitals or slight distortion can give a site a gradient or an asymmetry that the structure's symmetry forbids. Where it makes a site's atoms differ, the largest is given. An NQR line leaves out the hyperfine field of that order, which would split it.", "The remaining notes are on the crystal's structure and ground state.", "r²SCAN puts the magnetic metals Cr, Fe and Co too low in energy beside many of their compounds, so one that has been made can seem unstable, most of all where that element is among its competing phases."], "caution": "Some of these results are doubtful; see the notes after them.", "structure": {"cell": {"a": 4.111, "c": 10.451}, "sites": [["Ca", "2a", 0, 0, 0], ["Co", "2c", 0, 0.5, 0.25], ["Ir", "2d", 0, 0.5, 0.75], ["As", "4e", 0, 0, 0.3696]], "relaxed_in": "r²SCAN", "starting_structure": "a calculated one from the Alexandria database"}, "values": {"sites": {"Ca": {"Vzz_1e21_V_per_m2": -1.07, "asymmetry": 0.06, "isotope": "43Ca", "quadrupole_coupling_size_MHz": 1.05, "highest_NQR_line_MHz": 0.225}, "Co": {"Vzz_1e21_V_per_m2": -0.72, "asymmetry": 0.16, "isotope": "59Co", "quadrupole_coupling_size_MHz": 7.3, "highest_NQR_line_MHz": 1.56}, "Ir": {"Vzz_1e21_V_per_m2": 3.47, "asymmetry": 0.32, "Vzz_axis": "along c", "isotope": "191Ir", "quadrupole_coupling_size_MHz": 68.6, "highest_NQR_line_MHz": 34.8}, "As": {"Vzz_1e21_V_per_m2": 9.93, "asymmetry": 0.03, "isotope": "75As", "quadrupole_coupling_size_MHz": 74.6, "highest_NQR_line_MHz": 37.3}}}, "ground_state": {"method": "r²SCAN", "program": "dft", "energy_above_hull_meV_per_atom": 98, "magnetic_order": "antiferromagnetic"}, "notes_on_the_results": {"notes": ["By Löwdin's projections in the DFT code, Ir's d orbitals hold 8.21 electrons, and dxy + dx²−y² − (dxz + dyz)/2 − dz² is −0.12, with z along the axis of Vzz. These counts move charge from anions to cations, so they compare only between sites with like neighbours, and to about 0.03 electron. A positive imbalance makes Vzz more positive, but uneven p orbitals, which aren't counted, often outweigh it.", "The gradient at Ir is less sure than the known error says.", "At Ca, Co and As, a coarser mesh of k-points may change the gradient by up to a quarter, or by 0.04 × 10²¹ V/m² where it is small.", "The remaining notes are on the crystal's structure and ground state.", "Only some starts reach its moments, and DFT often gives such a metal moments that the real one lacks, so this one's may not be real."]}, "run_times": {"this_property": ["r²SCAN single point with electric field gradients (10 atoms, 2,352 k-points, spin-polarised): 57 s on 16 vCPUs (Intel Xeon).", "r²SCAN single point with electric field gradients on a coarser k-mesh as a check (10 atoms, 1,152 k-points, spin-polarised): 1.7 min on 16 vCPUs (Intel Xeon).", "r²SCAN single point (10 atoms, 560 k-points, spin-polarised): 50 s on 16 vCPUs (AMD EPYC).", "Together these used 55 vCPU-minutes."]}}